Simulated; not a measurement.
{"formula": "Ca(AsF6)2", "space_group": "P-4m2", "property": "large polarons", "method": {"name": "r²SCAN+rVV10, by Fröhlich's model and Feynman's solution of it, from the band masses, the Born charges and the vibrations at Γ, with the response to a field in r²SCAN", "program": "dft", "known_error": "In our tests on six simple semiconductors and halides, the electrons' coupling lay within 20% of the value that follows from measurements in five (listed by Devreese, arXiv:cond-mat/0004497) and was half of it in CuCl (whose measured phonon we took from memory), and holes, edges of d or f bands and compounds of Pb, Bi or Po weren't tested."}, "notes": ["Spin–orbit coupling is left out. Where an edge is made of the levels of As, other than s levels, it can change that carrier's mass severalfold, and the other values change with the mass.", "Masses are in electron masses, at the polar phonons' energy from each band edge, and α is the Fröhlich coupling. The model leaves out short-range forces, which can trap a carrier whatever its α.", "The remaining notes are on the crystal's structure and ground state.", "The gap of a halide in r²SCAN+rVV10 is typically 25 to 35% too narrow, by our tests."], "caution": "Some of these results are doubtful; see the notes after them.", "structure": {"cell": {"a": 5.281, "c": 7.47}, "sites": [["Ca", "1a", 0, 0, 0], ["As", "2g", 0, 0.5, 0.2522], ["F", "2g", 0, 0.5, 0.0123], ["F", "2g", 0, 0.5, 0.4778], ["F", "8l", 0.2269, 0.2619, 0.2347]], "relaxed_in": "r²SCAN+rVV10", "starting_structure": "a calculated one from the Materials Project"}, "values": {"electron_frohlich_coupling": null, "electron_polaron_binding_meV": null, "electron_polaron_mass_m_e": null, "hole_frohlich_coupling": null, "hole_polaron_binding_meV": null, "hole_polaron_mass_m_e": null, "mean_longitudinal_polar_phonon_meV": null}, "ground_state": {"method": "r²SCAN+rVV10", "program": "dft", "energy_above_hull_meV_per_atom": 42, "magnetic_order": "none"}, "notes_on_the_results": {"notes": ["A vibration at Γ is imaginary, at 77i cm⁻¹, so the crystal would distort. That vibration's kinetic energy is 96% F.", "ε∞ is 1.93. What follows is for the undistorted crystal, and leaves out any vibration that stays imaginary with the long wave's own field. By the others, 1/ε∞ − 1/ε₀, as a mean over directions, is 0.303. The longitudinal polar modes that screen most lie between 20 and 95 meV. One mean stands for them only roughly. Of all this, only ε∞ counts as a value.", "Electrons, at Γ: the conductivity mass is 0.82, and α uses ⟨√m⟩² = 0.82. Summed over the polar modes, α is 5.38, and with a mean phonon of 39 meV the length √(ħ/2mω) is 10.9 Å. The polaron is bound by 229 meV, and its mass is 4.0. None of these numbers for the electrons counts as a value, since the crystal would distort.", "Holes, at M: the conductivity mass is 4.3, and α uses ⟨√m⟩² = 5.1. Summed over the polar modes, α is 13.60, and with a mean phonon of 39 meV the length √(ħ/2mω) is 4.4 Å. The polaron is bound by 876 meV, and its mass is 2300. By direction and band, the masses run from about 3.2 to 13 or more, so one mass stands for them only roughly. The polaron's binding and mass are unsure, since so strongly coupled a carrier may well trap itself and hop, which a large polaron's model doesn't describe. At 0.84 Å⁻¹ from this edge the band is still within 0.05 eV of it, where even the heaviest fitted mass would put it 0.21 eV away. So the band is flatter along that way than the model takes it to be, or has another valley there, and these carriers' values are rough. None of these numbers for the holes counts as a value, since the crystal would distort.", "The remaining notes are on the crystal's structure and ground state.", "The crystal lies 42 meV per atom above another structure of this formula, one built by analogy with a form of MnAs₂F₁₂, in space group I-42d."]}, "run_times": {"this_property": ["r²SCAN+rVV10 finite-difference Γ-point phonons with their ground state (15 atoms, 75 k-points): 53 s on 16 vCPUs (AMD EPYC).", "r²SCAN DFPT permittivity and Born charges with their ground state (15 atoms, 75 k-points, further k-points of its own for the field's response): 9 s on 16 vCPUs (AMD EPYC).", "r²SCAN+rVV10 single point with band energies, 2 runs (15 atoms, 75 k-points, bands at 49 k-points): 6 to 7 s each on 16 vCPUs (AMD EPYC).", "Together these used 20 vCPU-minutes."]}}